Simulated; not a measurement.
{"formula": "CaNbO3", "space_group": "P-1", "property": "elastic stiffness", "method": {"name": "r²SCAN, from the stresses under strains of about 1% with the atoms relaxed, at 0 K", "program": "dft", "known_error": "In our tests of r²SCAN on semiconductors and insulators without moments, the bulk modulus was typically 6% from the measured one (167 crystals), and the shear modulus 4%, mostly too high (57)."}, "notes": ["The constants are the independent ones, in Voigt's notation, with x along a and y in the plane of a and b.", "The first three moduli are a polycrystal's, as Hill's means of Reuss's and Voigt's bounds, and they give the sound speeds and the Debye temperature. The hydrostatic bulk modulus is a single crystal's, in the limit of zero pressure. The minimum conductivity is Cahill's estimate of what vibrations alone would carry in the same solid fully disordered, at high temperature, and isn't the crystal's.", "An elastically stable crystal can still have unstable vibrations."], "caution": "The crystal's structure or ground state is in some doubt; see the notes after the results.", "structure": {"cell": {"a": 5.276, "b": 5.359, "c": 5.933, "alpha": 67.49, "beta": 65.05, "gamma": 61.71}, "sites": [["Ca", "2i", 0.1395, 0.148, 0.0768], ["Nb", "2i", 0.3634, 0.3621, 0.4702], ["O", "2i", 0.0414, 0.484, 0.2752], ["O", "2i", 0.3052, 0.9265, 0.7113], ["O", "2i", 0.4588, 0.7213, 0.2429]], "relaxed_in": "r²SCAN", "starting_structure": "a calculated one from the Alexandria database"}, "values": {"bulk_modulus_GPa": 139, "shear_modulus_GPa": 60.5, "young_modulus_GPa": 159, "poisson_ratio": 0.31, "elastically_stable": true, "elastic_constants_GPa": {"C11": 237, "C12": 118, "C13": 86.2, "C22": 243, "C23": 90.1, "C33": 211, "C44": 63.4, "C55": 61.8, "C66": 57.9, "C14": 9.5, "C15": -27.1, "C16": -6.6, "C24": 0.1, "C25": 7.7, "C26": 2.4, "C34": -6.0, "C35": -21.1, "C36": -2.2, "C45": 4.0, "C46": 11.8, "C56": 8.6}, "density_g_per_cm3": 4.61, "hydrostatic_bulk_modulus_GPa": 136, "bulk_modulus_bounds_GPa": [136, 142], "shear_modulus_bounds_GPa": [57.9, 63.1], "universal_anisotropy_index": 0.49, "bulk_over_shear_modulus": 2.3, "young_moduli_along_x_y_z_GPa": [156, 162, 162], "linear_compressibilities_along_x_y_z_per_TPa": [2.46, 1.67, 3.22], "longitudinal_sound_speed_km_per_s": 6.9, "transverse_sound_speed_km_per_s": 3.62, "mean_sound_speed_km_per_s": 4.05, "debye_temperature_K": 512, "minimum_lattice_thermal_conductivity_W_per_m_K": 1.4}, "ground_state": {"method": "r²SCAN", "program": "dft", "energy_above_hull_meV_per_atom": 98, "magnetic_order": "none"}, "notes_on_the_results": {"notes": ["The remaining notes are on the crystal's structure and ground state.", "Another structure of this formula, one from the Materials Project in space group Pnma, lies 37 meV per atom below the crystal.", "At its size, the gap in r²SCAN is typically 20 to 40% too narrow, by our tests, and can be under half the real one."]}, "run_times": {"this_property": ["r²SCAN relaxation in a fixed cell for the elastic constants, 13 runs (10 atoms, 432 k-points): from 24 s (6 steps) to 66 s (7 steps) on 16 vCPUs, summing to 8.2 min."]}}